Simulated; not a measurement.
{"property": "binding of a point defect to a dislocation", "host": "Ge", "host_structure": "diamond-cubic", "dislocation": "perfect screw dislocation", "burgers_vector": "1/2⟨110⟩, 4.02 Å long", "line": "⟨110⟩", "form": "glide set, reconstructed with a double period, which in r²SCAN lies 0.06 eV/Å above the lowest form found", "defect": "interstitial N", "series": ["Interstitials at the perfect screw dislocation (glide set) in Ge, by defect", "Interstitial N at the dislocations of Ge, by dislocation", "Interstitial N at the perfect screw dislocation (glide set) in diamond-cubic elements, by host"], "definition": "The defect's energy in the perfect crystal less that at its best place found at the core, each over the same cell without it, so that a positive value means attraction. The defect is defined by the atoms added and removed, and may take any shape. The main value has the Fermi level 48% of the way up each method's own gap, which is about as near to the middle as the clean cores stay neutral in HSE06, and on each side the charge that HSE06 makes stable there, among those found. The cores' own bands keep their filling.", "cell": "A periodic cell of 576 atoms, 16.1 Å long along the line, has two straight dislocations of opposite sign. Each lies 20 Å from the nearest other, and the cell was strained to cancel its mean stress, except along the line. They were begun undissociated, and the cell is too small for widely split partials. One dislocation takes the defect.", "method": "Plane-wave PAW DFT in our DFT code, at 0 K, with no vibrations or spin–orbit coupling. Every run has a cutoff of 330 eV (the middle of its fade, and below the program's default for many elements), with our DFT code's larger frozen core for Ge, and Gaussian smearing of 0.01 eV. r²SCAN relaxed the structures, at its own lattice. The values in HSE06 and a dielectric-dependent r²SCAN hybrid (5.6% exact exchange, which is 1/ε∞ in r²SCAN) are single points on those. Each supercell's energy follows our DFT code's search for lower electronic states, magnetic ones included. The reference is a perfect supercell of 576 atoms with the same length along the line. Forces are under 0.02 eV/Å, at the k-point (¼, ¼, ¼). Charged cells have Kumagai and Oba's correction, with r²SCAN's static permittivity (a mean of 17.7), and the two cells are aligned by the potential at the atoms farthest from the cores. A charge counts only where our own test finds its carriers bound to the defect, and not spread through the cell or along a core. A carrier that only a hybrid's own relaxation would trap is missed.", "search": "At the core the learned potential PET-MAD made 96 relaxations, from unlike hollows and other places and from random leaps. At each charge of the main search another learned potential relaxed 76 starts. In 144 more in all, the interstitial had changed places with a near atom. DFT relaxed 11 structures: the lowest of those, and at other charges its own lowest. The perfect crystal was searched likewise, with 9 in DFT.", "known_errors": "This kind of calculation missed its small check against measurements. In Si, r²SCAN binds neutral O 44% and neutral B 90% more strongly than measured, and neutral Au 53% more weakly, though measurements average over sites. A weaker check of sites, mostly against images of nitride alloys, passed with 9 of 10: in eight cases in GaN, AlN and diamond (four from one experiment) r²SCAN puts the solute on the observed side of the core, as its size alone would, and in GaN it picks the dislocation that gathers more Al, but not the one that gathers more Mg. Binding energies in other hosts, and the charge levels, are unchecked. In 15 repeats, a cell with 1.8 times the atoms changed r²SCAN's binding by 0.025 eV (3%) on average, and by up to 0.08 eV (20%) for a charged dopant in GaAs. In 5, a longer line changed it by 0.016 eV (1%) on average. In 29 random cases, two searches from different seeds, one twice as wide and neither with exchanges of atoms, gave main values within 0.05 eV in 25. For a vacancy and an interstitial in SiC they differed by 0.6 and 0.7 eV (19 and 66%). In 6 cases the energy at some charge differed by over 0.1 eV, so the other charges and the levels are less sure. On 67 bindings in 14 semiconductors, r²SCAN in VASP differed by 0.024 eV (2%) on average, and at most by 0.18 eV (43%), for Cu in InP. That leaves out five in which VASP ended in another spin state, and those in which it gave no value. In 58 tests of r²SCAN, PBEsol and RPBE on small cells, these settings gave forces within 0.5% of those at 600 eV with the default cores.", "doubts": ["Some of these results are doubtful; see the notes after them."], "charge": {"at_the_core": -1, "in_the_perfect_crystal": -1}, "binding_energy_eV": {"r²SCAN": 1.96, "HSE06": 2.02, "dielectric-dependent r²SCAN hybrid": 1.98}, "agreement": "All find attraction. They span 0.06 eV, or 3% of their mean size.", "by_charge": {"+1": {"r²SCAN at the core": "3 Ge at 1.82–1.91 Å, 0.0 μB, but not stable while the clean core is neutral, so the core itself may hold these carriers", "r²SCAN in the perfect crystal": "3 Ge at 1.81–1.90 Å, 0.0 μB"}, "0": {"r²SCAN at the core": "3 Ge at 1.86–1.89 Å, 1.0 μB", "r²SCAN in the perfect crystal": "3 Ge at 1.84–1.89 Å, 1.0 μB", "binding_eV": {"r²SCAN": 1.94, "HSE06": 1.89}}, "−1": {"r²SCAN at the core": "3 Ge at 1.87–1.90 Å, 0.0 μB", "r²SCAN in the perfect crystal": "2 Ge at 1.78 Å, 0.0 μB", "binding_eV": {"r²SCAN": 1.96, "HSE06": 2.02}}, "−3": {"r²SCAN at the core": "leaves electrons in a band", "r²SCAN in the perfect crystal": "not calculated"}}, "charge_levels": {"about": "Transitions between the charges that count, in eV above the perfect crystal's valence edge, so with no shallow, hydrogen-like ones. HSE06 has only the charges that r²SCAN makes stable, or nearly so, in or near its gap, at the core or in the crystal. The core's are given only within the window in which the clean core stays neutral, as judged by the clean array's bands and by opening a bond to trap two carriers.", "r²SCAN": {"crystal's_gap": 0.34, "in_the_perfect_crystal": {"+1/−1": 0.11}, "window": [0.05, 0.15], "at_the_core": "none found", "binding_eV_with_the_Fermi_level_at_the_window's_ends": [1.88, 1.96]}, "HSE06": {"crystal's_gap": 0.77, "in_the_perfect_crystal": {"+1/0": 0.31, "0/−1": 0.37}, "window": [0.17, 0.42], "at_the_core": {"0/−1": 0.23}, "binding_eV_with_the_Fermi_level_at_the_window's_ends": [1.74, 2.02]}}, "by_place": {"about": "r²SCAN's binding at each unlike place that it relaxed, with the charge −1 there and in the perfect crystal.", "columns": ["x from the core's middle (Å)", "y", "the clean site's volume (% over the crystal's)", "nearest atoms", "binding (eV)"], "rows": [[-2.5, 0.1, 2.6, "3 Ge at 1.87–1.90 Å", 1.96], [-0.1, 0.1, 3.5, "2 Ge at 1.81 Å", 1.71], [-0.1, 3.2, 2.0, "3 Ge at 1.87–1.90 Å", 1.62], [0.9, 0.0, 4.1, "3 Ge at 1.85–1.93 Å", 1.38]]}, "structures_in_r²SCAN": {"about": "Of the main states. Atoms are given in Å from the guest, with z along the line, and at the core y normal to {111}. The crystal's nearest neighbours are 2.46 Å apart. An interstitial's clean site is the six nearest atoms of the clean cell. A Löwdin charge depends on its basis, and suits only a comparison of the two places.", "clean_core": {"period_ang": 8.03, "in_8.03_ang_of_line": {"rings_of_3_4_5_or_7_atoms": {"5": 4, "7": 8}, "atoms_without_their_four_usual_neighbours": {}}, "shortest_and_longest_bonds_ang": {"Ge–Ge": [2.4, 2.64]}, "least_and_greatest_bond_angle_deg": [92, 126]}, "at_the_core": {"ang_from_the_core's_middle": 2.5, "clean_site's_Voronoi_volume_percent_over_the_crystal's": 2.6, "electron's_potential_energy_at_the_clean_site_over_the_far_atoms'_eV": 0.03, "nearest_atoms": "3 Ge at 1.87–1.90 Å", "host_atoms_that_moved_over_0.3_bonds": 1, "Lowdin_charge_e": -0.79, "moment_added_to_the_cell_muB": 0.0, "charge_correction_eV": 0.04, "atoms": ["N 0.00 0.00 0.00", "Ge -1.45 0.47 -1.08", "Ge 0.20 -0.65 1.74", "Ge 1.75 0.56 -0.47", "Ge -0.52 -0.48 -3.07", "Ge 2.98 -0.64 1.37", "Ge 1.68 0.54 -2.98", "Ge 1.86 2.91 0.18", "Ge -1.56 0.29 3.10", "Ge -0.29 -3.06 1.85", "Ge -1.62 2.91 -1.38", "Ge -0.30 -2.89 -2.31", "Ge -3.74 -0.47 -0.80", "Ge 0.88 -3.77 -0.14", "Ge -1.64 2.75 2.66", "Ge 0.65 3.84 -1.70", "Ge 0.69 3.50 2.35", "Ge 3.17 -2.97 0.47"]}, "in_the_perfect_crystal": {"nearest_atoms": "2 Ge at 1.78 Å", "host_atoms_that_moved_over_0.3_bonds": 0, "Lowdin_charge_e": -0.87, "moment_added_to_the_cell_muB": 0.0, "charge_correction_eV": 0.05, "atoms": ["N 0.00 0.00 0.00", "Ge -1.50 -0.53 0.79", "Ge 1.51 0.51 0.79", "Ge -2.55 0.36 -1.18", "Ge 2.56 -0.39 -1.18", "Ge 1.18 0.39 -3.06", "Ge -1.17 -0.41 -3.06", "Ge 1.28 2.93 0.91", "Ge -1.27 -2.95 0.91", "Ge -2.35 0.39 2.89", "Ge 2.35 -0.41 2.89", "Ge 0.01 3.62 -1.09", "Ge -0.01 -3.64 -1.09", "Ge -2.33 2.81 -1.11", "Ge 2.33 -2.83 -1.11", "Ge 1.17 2.84 -3.11", "Ge -1.16 -2.86 -3.11"]}}, "notes_on_the_results": {"doubts": ["In r²SCAN the clean cell would itself take up charge at that Fermi level, so the neutral line isn't the true reference there.", "Our DFT code warned of gap_may_close in HSE06 and the dielectric-dependent r²SCAN hybrid."]}, "run_times": ["r²SCAN relaxation of the host alone in the dipole's cell, with a search for lower electronic states, in our DFT code (576 atoms): 391 s on 32 vCPUs (AMD EPYC).", "a search of a defect's sites and shapes, with the learned potential PET-MAD, 2 runs (576 atoms): 249 to 384 s each on 16 vCPUs (Intel Xeon).", "r²SCAN relaxation of the defect in the dipole's cell, with a search for lower electronic states, in our DFT code, 11 runs (577 atoms): 32 to 76 s each on one H100.", "relaxations with a learned potential, and not DFT, 15 runs (577 atoms): 7 to 24 s each on one shared H100.", "r²SCAN relaxation of the host after the guest has left, in the dipole's cell, with a search for lower electronic states, in our DFT code, 2 runs (576 atoms): 30 to 31 s each on one H100.", "HSE06 single point of the defect in the dipole's cell, with a search for lower electronic states, in our DFT code, 3 runs (577 atoms): 54 to 90 s each on one H100.", "HSE06 single point of the host alone in the dipole's cell, with a search for lower electronic states, in our DFT code (576 atoms): 47 s on one H200.", "r²SCAN relaxation of carriers that the clean core traps, in the dipole's cell, with a search for lower electronic states, in our DFT code, 2 runs (576 atoms): 489 to 642 s each on 32 vCPUs (AMD EPYC).", "dielectric-dependent r²SCAN hybrid single point of the defect in the dipole's cell, with a search for lower electronic states, in our DFT code (577 atoms): 70 s on one H100.", "dielectric-dependent r²SCAN hybrid single point of the host alone in the dipole's cell, with a search for lower electronic states, in our DFT code (576 atoms): 63 s on one H100.", "r²SCAN relaxation of the host alone in the perfect supercell, with a search for lower electronic states, in our DFT code (576 atoms): 359 s on 32 vCPUs (AMD EPYC).", "r²SCAN relaxation of the defect in the perfect supercell, with a search for lower electronic states, in our DFT code, 8 runs (577 atoms): 441 to 1,499 s each on 32 vCPUs (AMD EPYC).", "r²SCAN relaxation of the defect in the perfect supercell, with a search for lower electronic states, in our DFT code (577 atoms): 54 s on one H100.", "HSE06 single point of the defect in the perfect supercell, with a search for lower electronic states, in our DFT code, 2 runs (577 atoms): 52 to 56 s each on one H100.", "HSE06 single point of the host alone in the perfect supercell, with a search for lower electronic states, in our DFT code (576 atoms): 46 s on one H200.", "HSE06 single point of the defect in the perfect supercell, with a search for lower electronic states, in our DFT code (577 atoms): 48 s on one H200.", "dielectric-dependent r²SCAN hybrid single point of the defect in the perfect supercell, with a search for lower electronic states, in our DFT code (577 atoms): 67 s on one H200.", "dielectric-dependent r²SCAN hybrid single point of the host alone in the perfect supercell, with a search for lower electronic states, in our DFT code (576 atoms): 62 s on one H200."]}